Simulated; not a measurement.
{"property": "hyperfine couplings of a paramagnetic defect, as ESR and ENDOR would see them", "host": "4H-SiC", "formula": "SiC", "defect": "an interstitial N next to an interstitial N", "symbol": "N_i–N_i", "charge": 1, "spin_S": "1/2", "method": "Every coupling is calculated by DFT, and not measured, in the plane-wave PAW program VASP 6.6.1 (a patched build), with the tensors as in Szász, Hornos, Marsman and Gali (Phys. Rev. B 88, 075202). Each is under its method's name: the screened hybrid HSE06; DD-PBE0, an unscreened hybrid with a share of 1/ε∞ = 0.151 of exact exchange (with ε∞ from r²SCAN in our DFT code); the meta-GGA r²SCAN; or the GGA PBEsol. With less exact exchange a trapped carrier tends to spread further. The cell has 160 sites, on r²SCAN's lattice from our DFT code, with the Γ point alone, a cutoff of 400 eV and the PAW files C, N and Si_GW. The starting structure and the spin came from an earlier search over sites, shapes and spins, in r²SCAN and HSE06 in our DFT code. HSE06 relaxed it at that spin, aiming at forces under 0.05 eV/Å. Each method was then made self-consistent at that one structure and spin, from HSE06's orbitals. To show the one k-point's error, which is probably smaller in the hybrids, PBEsol was also run on a 2×2×2 Monkhorst–Pack mesh. The contact term includes VASP's perturbative term for the core's polarisation at C and N, which VASP finds with a GGA's potential in every method. It leaves out the frozen core's polarisation at Si. The calculation is scalar-relativistic, with no spin–orbit coupling, and so has no g shift and no orbital term. It has no vibrations either. Nuclear spins, moments and abundances are from EasySpin's table, after Stone (IAEA INDC(NDS)-0658 and 0650).", "lab_check": "For nuclei other than transition-metal guests' own, the method passed its check against 73 measured couplings of 45 centres: HSE06's median error in a coupling's size was 7%, with 65 within 30%. DD-PBE0's was 7%, r²SCAN's 10% and PBEsol's 19%. HSE06's median error in 16 measured quadrupole couplings' sizes was 8%, and 58 of 71 centres had the point group of their source's model. Signs weren't checked, and many of the measured values were read from abstracts or from others' tables. Another 8 measured centres have no finished calculation.", "known_error": "In tests in HSE06 on a few centres, the largest coupling of the atom with the most spin changed by up to 7% in a cell twice as large (5 centres, in SiC, AlN, Si₃N₄ and HfO₂), by up to 3% with a higher cutoff and finer grids (9 centres), and by under 1% when relaxed further (10). In the first two of those tests, weaker couplings changed by up to 11% and 6%. All of those were at the Γ point. For five more centres in smaller cells of InGaZnO₄, In₂O₃ and ZnO, three of them at a mean-value point, the higher cutoff and finer grids changed none by over 4%. In narrower gaps the spin reaches further, and the errors are larger: for Se⁺ in Si, in PBEsol, 512 sites on a mesh changed the nearest Si's coupling by about 20%, and a weaker one by over a factor of two. Each PAW file was tested on a few small radicals or free ions, against all-electron X2C in PySCF in the same functional, with the coupling's operator by our own code. Each isotope below has VASP's error in a for the worst test with s-like spin, and for the worst with pure p or d spin, whose a comes from polarisation alone, where there was such a test. Those errors are percentages of the all-electron HSE06 value, and a positive one lies on the side away from zero. With p or d spin, much of r²SCAN's and PBEsol's difference from HSE06 in a is this error in the core's treatment, so b and the atoms' spins compare the functionals more fairly. The field gradients weren't tested in that way. Quadrupole couplings of B, Zn, Ga, Ge and In may be somewhat off. Searching 61 defects again, with three times the random moves, found a lower state at 7 of their 183 stable charges (4%).", "definitions": "Couplings are for H = S·A·I, with the state's whole spin S, and include the sign of the isotope's magnetic moment. The isotropic part a is the contact term. The axial part b is half of the dipolar principal value of largest size, so an axial tensor has a + 2b along its axis and a − b across it. At g = 2, 28.0 MHz splits a line by 1 mT. Vzz is the electric field gradient's principal value of largest size, and η is |Vxx − Vyy|/|Vzz|. In the methods other than HSE06, b and Vzz are from the principal values whose axes lie nearest to HSE06's. An atom's spin is the net spin, in electrons, of all the space that is nearer to it than to any other atom, so a vacancy's is shared among its neighbours. The parts by angular momentum are those within its PAW sphere, which misses much of a diffuse orbital and can take in some of a neighbour's. Places are in Å from the defect's middle. They and the axes are in the Cartesian frame of the primitive cell below. A small v is a vacancy.", "notes": ["In the search this charge was never the lowest, at any Fermi level in the gap, so it would be seen only out of equilibrium, as after light or irradiation."], "structure_in_HSE06": {"in_words": "One N lies 0.77 Å from a 4-fold site of C, with 1 C at 1.39 Å and 2 Si at 1.67 to 1.73 Å. One N lies between the sites, with 2 C at 1.42 to 1.43 Å and 1 Si at 1.67 Å. Those two atoms are 2.14 Å apart. Of the host's other atoms, these have drawn apart: Si–C from 1.89 to 2.88 Å and Si–C from 1.89 to 2.77 Å.", "atoms_as_element_x_y_z_spin": ["N 0.30 -1.01 0.20 0.16", "N -0.30 1.01 -0.20 0.22", "C 0.76 0.09 -0.51 0.16", "C -0.67 2.35 -0.43 0.05", "Si 0.67 -2.60 0.51 0.00", "Si -1.10 -0.13 0.72 0.01", "Si -0.81 2.26 -2.28 0.01", "Si 0.80 3.18 0.36 0.01", "Si 2.38 0.54 0.37 0.07", "C 0.71 -2.42 2.36 0.01", "C -0.89 -3.32 -0.23 0.01"]}, "spin_on_all_atoms_by_element": {"HSE06": {"C": 0.41, "N": 0.38, "Si": 0.21}, "DD-PBE0": {"C": 0.41, "N": 0.36, "Si": 0.22}, "r²SCAN": {"C": 0.42, "N": 0.36, "Si": 0.22}, "PBEsol": {"C": 0.43, "N": 0.33, "Si": 0.24}, "PBEsol on the mesh": {"C": 0.43, "N": 0.33, "Si": 0.23}}, "isotopes": {"¹⁴N": {"I": "1", "γ/2π_MHz/T": 3.078, "Q_barn": 0.02044, "natural_abundance_percent": 99.632, "tests_on_radicals": {"with s-like spin": {"all_electron_a_in_HSE06_MHz": 127, "VASP's_error_percent": {"HSE06": 2, "r²SCAN": 13, "PBEsol": 5}}, "with pure p spin": {"all_electron_a_in_HSE06_MHz": 26.2, "VASP's_error_percent": {"HSE06": 6, "r²SCAN": 67, "PBEsol": 22}}, "VASP's_error_in_b_in_HSE06_percent": 3}}, "²⁹Si": {"I": "1/2", "γ/2π_MHz/T": -8.465, "natural_abundance_percent": 4.6832, "tests_on_radicals": {"with s-like spin": {"all_electron_a_in_HSE06_MHz": -416, "VASP's_error_percent": {"HSE06": 1, "r²SCAN": -5, "PBEsol": 2}}, "with pure p spin": {"all_electron_a_in_HSE06_MHz": -145, "VASP's_error_percent": {"HSE06": 3, "r²SCAN": -15, "PBEsol": 8}}, "VASP's_error_in_b_in_HSE06_percent": -1}}, "¹³C": {"I": "1/2", "γ/2π_MHz/T": 10.708, "natural_abundance_percent": 1.07, "tests_on_radicals": {"with s-like spin": {"all_electron_a_in_HSE06_MHz": 288, "VASP's_error_percent": {"HSE06": 1, "r²SCAN": 9, "PBEsol": 5}}, "with pure p spin": {"all_electron_a_in_HSE06_MHz": 83.2, "VASP's_error_percent": {"HSE06": 5, "r²SCAN": 40, "PBEsol": 19}}, "VASP's_error_in_b_in_HSE06_percent": 3}}}, "about_the_shells": "No symmetry was imposed on the runs. The approximate point group has those of the crystal's operations that keep the nearby atoms within 0.07 Å (0.2 Å in a flexible network, if its bonds match), and the main spins and their couplings within 15%, in HSE06 or on a mesh if one was run. Spins and tensors are averaged over it, since the supercell and its k-point often have less symmetry than the defect. Where they split like nuclei by more than that, the group found is too low. A shell is the nuclei of one element that lie about as far from the defect's middle and whose principal values match within about 5% of the largest, by symmetry or by chance. Its values are their mean, and its place, neighbours and axis are those of one of them. Only the defect's own atoms, those with the most spin and the most strongly coupled are given, and none that lies nearly as close to the defect's image in the next cell. The values are for one frozen structure, whose spin can be gathered on fewer atoms than ESR finds. A real centre that hops or tunnels between like distortions shows their average, and one on another of the host's sites may differ.", "approximate_point_group": "C1", "shells": [{"nucleus": "¹⁴N", "count": 1, "role": "the defect's own and the one with the most spin in HSE06", "place_Å": "-0.30 1.01 -0.20", "neighbours": "2 C at 1.42 to 1.43 Å and 1 Si at 1.67 Å", "spin_on_each_atom": {"HSE06": 0.216, "DD-PBE0": 0.204, "r²SCAN": 0.204, "PBEsol": 0.178, "PBEsol on the mesh": 0.176}, "spin_in_its_sphere_in_HSE06": {"s": 0.007, "p": 0.159}, "isotropic_a_MHz": {"HSE06": 11.4, "DD-PBE0": 8.75, "r²SCAN": 14.6, "PBEsol": 4.74, "PBEsol on the mesh": 4.67}, "core's_part_of_a_in_HSE06_MHz": -13.0, "axial_b_MHz": {"HSE06": 12.9, "DD-PBE0": 12.1, "r²SCAN": 12.2, "PBEsol": 10.2, "PBEsol on the mesh": 10.2}, "principal_values_in_HSE06_MHz": [37.2, -1.69, -1.27], "axis_of_b_in_HSE06": "0.49 0.29 0.82", "quadrupole_coupling_eQVzz/h_MHz": {"HSE06": 3.25, "DD-PBE0": 3.28, "r²SCAN": 3.39, "PBEsol": 3.2, "PBEsol on the mesh": 3.18}, "η_in_HSE06": 0.21}, {"nucleus": "¹⁴N", "count": 1, "role": "the defect's own", "place_Å": "0.30 -1.01 0.20", "from_the_nearest_atom_with_the_most_spin_Å": 2.14, "neighbours": "1 C at 1.39 Å and 2 Si at 1.67 to 1.73 Å", "spin_on_each_atom": {"HSE06": 0.162, "DD-PBE0": 0.159, "r²SCAN": 0.159, "PBEsol": 0.148, "PBEsol on the mesh": 0.156}, "spin_in_its_sphere_in_HSE06": {"s": 0.004, "p": 0.113}, "isotropic_a_MHz": {"HSE06": 6.53, "DD-PBE0": 5.07, "r²SCAN": 9.23, "PBEsol": 2.9, "PBEsol on the mesh": 3.23}, "core's_part_of_a_in_HSE06_MHz": -9.1, "axial_b_MHz": {"HSE06": 9.09, "DD-PBE0": 8.83, "r²SCAN": 8.88, "PBEsol": 7.93, "PBEsol on the mesh": 8.39}, "principal_values_in_HSE06_MHz": [24.7, -2.68, -2.44], "axis_of_b_in_HSE06": "0.50 0.30 0.81", "quadrupole_coupling_eQVzz/h_MHz": {"HSE06": 2.25, "DD-PBE0": 2.24, "r²SCAN": 2.32, "PBEsol": 2.13, "PBEsol on the mesh": 2.11}, "η_in_HSE06": 0.63}, {"nucleus": "²⁹Si", "count": 1, "place_Å": "2.38 0.54 0.37", "from_the_nearest_atom_with_the_most_spin_Å": 2.78, "neighbours": "4 C at 1.85 to 1.90 Å", "spin_on_each_atom": {"HSE06": 0.066, "DD-PBE0": 0.064, "r²SCAN": 0.064, "PBEsol": 0.061, "PBEsol on the mesh": 0.062}, "spin_in_its_sphere_in_HSE06": {"s": 0.012, "p": 0.041, "d": 0.008}, "isotropic_a_MHz": {"HSE06": -106, "DD-PBE0": -106, "r²SCAN": -115, "PBEsol": -106, "PBEsol on the mesh": -102}, "axial_b_MHz": {"HSE06": -14.8, "DD-PBE0": -14.3, "r²SCAN": -14.0, "PBEsol": -12.9, "PBEsol on the mesh": -13.3}, "principal_values_in_HSE06_MHz": [-136, -91.4, -91.1], "axis_of_b_in_HSE06": "0.86 0.40 0.31"}, {"nucleus": "²⁹Si", "count": 1, "place_Å": "0.74 -0.40 -2.34", "from_the_nearest_atom_with_the_most_spin_Å": 2.77, "neighbours": "4 C at 1.85 to 1.90 Å", "spin_on_each_atom": {"HSE06": 0.064, "DD-PBE0": 0.062, "r²SCAN": 0.062, "PBEsol": 0.059, "PBEsol on the mesh": 0.06}, "spin_in_its_sphere_in_HSE06": {"s": 0.011, "p": 0.04, "d": 0.008}, "isotropic_a_MHz": {"HSE06": -95.6, "DD-PBE0": -96.1, "r²SCAN": -105, "PBEsol": -99.0, "PBEsol on the mesh": -97.8}, "axial_b_MHz": {"HSE06": -14.6, "DD-PBE0": -14.0, "r²SCAN": -13.7, "PBEsol": -12.6, "PBEsol on the mesh": -12.9}, "principal_values_in_HSE06_MHz": [-125, -81.1, -80.9], "axis_of_b_in_HSE06": "-0.05 0.07 1.00"}, {"nucleus": "¹³C", "count": 1, "place_Å": "0.76 0.09 -0.51", "from_the_nearest_atom_with_the_most_spin_Å": 1.43, "neighbours": "2 N at 1.39 to 1.43 Å and 3 Si at 1.90 to 2.24 Å", "spin_on_each_atom": {"HSE06": 0.16, "DD-PBE0": 0.155, "r²SCAN": 0.147, "PBEsol": 0.145, "PBEsol on the mesh": 0.145}, "spin_in_its_sphere_in_HSE06": {"s": 0.002, "p": 0.091}, "isotropic_a_MHz": {"HSE06": -11.0, "DD-PBE0": -10.6, "r²SCAN": -3.12, "PBEsol": -6.64, "PBEsol on the mesh": -6.91}, "core's_part_of_a_in_HSE06_MHz": -21.3, "axial_b_MHz": {"HSE06": 20.9, "DD-PBE0": 19.8, "r²SCAN": 19.5, "PBEsol": 17.4, "PBEsol on the mesh": 17.4}, "principal_values_in_HSE06_MHz": [-32.6, -31.0, 30.8], "axis_of_b_in_HSE06": "0.49 0.29 0.82"}, {"nucleus": "¹³C", "count": 1, "place_Å": "-2.53 -0.67 -0.22", "from_the_nearest_atom_with_the_most_spin_Å": 2.79, "neighbours": "4 Si at 1.79 to 1.91 Å", "spin_on_each_atom": {"HSE06": 0.031, "DD-PBE0": 0.032, "r²SCAN": 0.033, "PBEsol": 0.032, "PBEsol on the mesh": 0.033}, "spin_in_its_sphere_in_HSE06": {"s": 0.003, "p": 0.018}, "isotropic_a_MHz": {"HSE06": 20.6, "DD-PBE0": 20.7, "r²SCAN": 23.1, "PBEsol": 21.8, "PBEsol on the mesh": 19.6}, "core's_part_of_a_in_HSE06_MHz": -3.34, "axial_b_MHz": {"HSE06": 3.52, "DD-PBE0": 3.5, "r²SCAN": 3.63, "PBEsol": 3.37, "PBEsol on the mesh": 3.6}, "principal_values_in_HSE06_MHz": [27.7, 17.2, 17.0], "axis_of_b_in_HSE06": "0.90 0.44 -0.03"}, {"nucleus": "¹³C", "count": 1, "place_Å": "-0.91 0.29 2.45", "from_the_nearest_atom_with_the_most_spin_Å": 2.81, "neighbours": "4 Si at 1.79 to 1.90 Å", "spin_on_each_atom": {"HSE06": 0.032, "DD-PBE0": 0.032, "r²SCAN": 0.034, "PBEsol": 0.033, "PBEsol on the mesh": 0.033}, "spin_in_its_sphere_in_HSE06": {"s": 0.003, "p": 0.019}, "isotropic_a_MHz": {"HSE06": 17.9, "DD-PBE0": 17.7, "r²SCAN": 20.1, "PBEsol": 17.9, "PBEsol on the mesh": 17.1}, "core's_part_of_a_in_HSE06_MHz": -3.64, "axial_b_MHz": {"HSE06": 3.72, "DD-PBE0": 3.74, "r²SCAN": 3.88, "PBEsol": 3.67, "PBEsol on the mesh": 3.63}, "principal_values_in_HSE06_MHz": [25.3, 14.2, 14.1], "axis_of_b_in_HSE06": "-0.37 -0.07 0.93"}, {"nucleus": "²⁹Si", "count": 1, "place_Å": "-1.10 -0.13 0.72", "from_the_nearest_atom_with_the_most_spin_Å": 1.67, "neighbours": "2 N at 1.67 to 1.73 Å and 3 C at 1.79 to 2.24 Å", "spin_on_each_atom": {"HSE06": 0.007, "DD-PBE0": 0.009, "r²SCAN": 0.006, "PBEsol": 0.012, "PBEsol on the mesh": 0.012}, "spin_in_its_sphere_in_HSE06": {"s": -0.002, "p": -0.006, "d": 0.014}, "isotropic_a_MHz": {"HSE06": 23.3, "DD-PBE0": 20.2, "r²SCAN": 22.8, "PBEsol": 13.9, "PBEsol on the mesh": 14.3}, "axial_b_MHz": {"HSE06": -0.95, "DD-PBE0": -0.88, "r²SCAN": -1.0, "PBEsol": -0.67, "PBEsol on the mesh": -0.68}, "principal_values_in_HSE06_MHz": [24.6, 23.9, 21.4], "axis_of_b_in_HSE06": "0.83 0.06 -0.55"}], "agreement_between_methods": {"about": "Each is against HSE06. The overlap is 1 − Σ|s − s′|/Σ(|s| + |s′|) over all atoms, and is 1 where their spins are the same. The counts and the mean are over the shells above that have a principal value of 5 MHz or more in HSE06, and the mean is of the changes' sizes, in the principal value whose axis lies nearest to that of HSE06's largest.", "DD-PBE0": {"overlap_of_the_atoms'_spins": 0.98, "shells_with_the_same_sign_of_a": "8 of 8", "same_strongest_shell": true, "mean_change_in_the_largest_principal_value_percent": 5}, "r²SCAN": {"overlap_of_the_atoms'_spins": 0.97, "shells_with_the_same_sign_of_a": "8 of 8", "same_strongest_shell": true, "mean_change_in_the_largest_principal_value_percent": 9}, "PBEsol": {"overlap_of_the_atoms'_spins": 0.92, "shells_with_the_same_sign_of_a": "8 of 8", "same_strongest_shell": true, "mean_change_in_the_largest_principal_value_percent": 16}}, "host_crystal": {"space_group": "P6_3mc", "primitive_cell_Å": ["3.0779 0.0000 0.0000", "-1.5390 2.6655 0.0000", "0.0000 0.0000 10.0772"], "supercell_matrix": [[0, 4, 0], [2, -1, -1], [-5, -2, 0]], "nearest_image_Å": 12.3}, "run_times": ["a rough start in PBEsol or PBEsol+U, an HSE06 relaxation, and the couplings in HSE06 and then in the three other methods, and in PBEsol on a mesh, in VASP (162 atoms): 4,166 s on 16 vCPUs (AMD EPYC)."]}